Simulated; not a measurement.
{"formula": "Sn2WF8", "space_group": "C2/m", "property": "phonon spectrum", "method": {"name": "harmonic phonons by finite displacements in r²SCAN+U+rVV10", "program": "Our DFT code for the forces and phonopy 4.13 for the interpolation, with our own scripts for the force constants and sums", "known_error": "In our tests of r²SCAN, 11 of 136 crystals with a measured structure had an imaginary mode, and in 7 crystals whose lowest mode was at 20i to 73i cm⁻¹, VASP's lay within 9 cm⁻¹ of it."}, "notes": ["The force constants are from frozen waves at 6 distinct wavevectors, on a superlattice that is at least 10 Å across.", "The LO–TO splitting is from Born charges and ε∞ found by perturbation theory in our DFT code with PBEsol+U, on the crystal as relaxed in PBEsol+U, with a U of 6.2 eV on W, so the longitudinal modes and the highest frequency are less sure than the rest.", "The zone's boundary is listed only where a wave doubles the cell.", "The dispersion's lines are in the reciprocal axes of the conventional cell, and run from Γ up to the wave that doubles the primitive cell. A point with * is interpolated, which is least sure for the lowest branches, and can make a real mode imaginary. At ζ = 0 the longitudinal modes have their shift for that direction.", "A negative frequency is an imaginary one.", "Wavevectors q are in the reciprocal axes of the conventional cell.", "The values leave out spin–orbit coupling.", "The remaining notes are on the crystal's structure and ground state.", "The magnetic orders were compared without spin–orbit coupling, which is strong on W, and can change which is lowest.", "r²SCAN+U+rVV10 can choose the wrong magnetic order, or give one to a crystal that really has none."], "caution": "Some of these results are doubtful; see the notes after them.", "values": {"has_imaginary_modes": true, "most_imaginary_frequency_cm-1": -531, "most_imaginary_at": "q = (1, 0, 1/2)", "highest_frequency_cm-1": 614, "optical_frequencies_at_gamma_cm-1": [-522, -26, 84, 84, 90, 92, 108, 128, 128, 132, 161, 166, 172, 175, 186, 204, 213, 221, 228, 228, 260, 294, 296, 364, 395, 445, 468, 496, 503, 611], "frequencies_at_zone_boundary_cm-1": {"q = (1, 0, 1/2)": [-531, -6, 9, 34, 46, 65, 82, 88, 88, 94, 102, 126, 150, 156, 170, 182, 183, 192, 198, 205, 210, 231, 252, 260, 293, 295, 398, 414, 447, 476, 519, 528, 609], "q = (1, 0, 0)": [-530, 18, 32, 36, 56, 68, 74, 76, 79, 101, 111, 120, 136, 167, 174, 176, 189, 196, 202, 218, 223, 228, 240, 262, 294, 298, 361, 394, 441, 475, 530, 531, 611], "q = (0, 0, 1/2)": [-495, -36, 22, 33, 43, 76, 78, 81, 87, 119, 123, 131, 132, 157, 170, 175, 177, 187, 203, 219, 221, 227, 237, 265, 289, 295, 384, 414, 438, 475, 501, 580, 612], "q = (1/2, 1/2, 0)": [-348, 12, 38, 48, 56, 77, 83, 93, 93, 97, 98, 130, 147, 148, 155, 177, 181, 193, 208, 218, 222, 234, 246, 258, 296, 312, 382, 394, 427, 480, 499, 556, 608], "q = (1/2, 1/2, 1/2)": [-314, 21, 33, 51, 52, 78, 79, 81, 97, 100, 106, 129, 143, 148, 150, 167, 185, 193, 200, 209, 224, 232, 252, 261, 288, 300, 410, 420, 430, 485, 505, 521, 611]}, "dispersion_cm-1": {"(ζ, 0, 0)": {"ζ = 0": [-522, -26, 0, 0, 0, 84, 84, 92, 103, 114, 128, 128, 132, 161, 166, 172, 175, 187, 204, 221, 227, 228, 260, 270, 294, 314, 370, 395, 445, 494, 503, 560, 611], "ζ = 1/2*": [-528, -9, 25, 28, 43, 62, 73, 89, 90, 111, 119, 124, 133, 166, 168, 173, 183, 193, 211, 217, 222, 226, 262, 264, 295, 303, 364, 395, 444, 481, 520, 544, 612], "ζ = 1": [-530, 18, 32, 36, 56, 68, 74, 76, 79, 101, 111, 120, 136, 167, 174, 176, 189, 196, 202, 218, 223, 228, 240, 262, 294, 298, 361, 394, 441, 475, 530, 531, 611]}, "(0, ζ, 0)": {"ζ = 0": [-522, -26, 0, 0, 0, 84, 90, 92, 108, 108, 128, 128, 132, 164, 166, 175, 186, 204, 213, 221, 221, 228, 228, 268, 294, 296, 364, 395, 468, 496, 503, 568, 611], "ζ = 1/2*": [-349, -20, 27, 55, 69, 70, 86, 94, 97, 100, 103, 129, 143, 146, 154, 182, 187, 200, 201, 219, 220, 231, 232, 256, 293, 304, 373, 394, 430, 481, 506, 563, 611], "ζ = 1": [-530, 18, 32, 36, 56, 68, 74, 76, 79, 101, 111, 120, 136, 167, 174, 176, 189, 196, 202, 218, 223, 228, 240, 262, 294, 298, 361, 394, 441, 475, 530, 531, 611]}, "(0, 0, ζ)": {"ζ = 0": [-522, -26, 0, 0, 0, 84, 84, 92, 95, 111, 128, 128, 132, 161, 166, 172, 175, 189, 204, 218, 221, 228, 236, 260, 294, 298, 385, 395, 445, 471, 503, 573, 611], "ζ = 1/4*": [-509, -36, 19, 21, 31, 79, 81, 88, 89, 115, 126, 127, 134, 158, 170, 171, 177, 188, 205, 209, 227, 232, 235, 262, 293, 294, 384, 405, 442, 473, 503, 576, 612], "ζ = 1/2": [-495, -36, 22, 33, 43, 76, 78, 81, 87, 119, 123, 131, 132, 157, 170, 175, 177, 187, 203, 219, 221, 227, 237, 265, 289, 295, 384, 414, 438, 475, 501, 580, 612]}}, "density_of_states": {"bin_width_cm-1": 40, "percent_of_modes": [6, 9, 13, 10, 12, 12, 6, 6, 0, 4, 3, 4, 4, 3, 1, 3], "percent_imaginary": 4.8}, "mean_frequency_cm-1": null, "zero_point_energy_meV_per_atom": null, "vibrational_entropy_J_per_K_mol_atoms": null, "isochoric_heat_capacity_J_per_K_mol_atoms": null}, "structure": {"cell": {"a": 9.408, "b": 7.469, "c": 5.381, "beta": 106.75}, "sites": [["Sn", "4i", 0.3607, 0, 0.6983], ["W", "2a", 0, 0, 0], ["F", "4i", 0.118, 0, 0.7549], ["F", "4i", 0.3948, 0, 0.1004], ["F", "8j", 0.1236, 0.1962, 0.2049]], "relaxed_in": "r²SCAN+U+rVV10 (U = 3 eV on W)", "starting_structure": "a calculated one from the Alexandria database"}, "ground_state": {"method": "r²SCAN+U+rVV10", "program": "our DFT code", "energy_above_hull_meV_per_atom": 9, "magnetic_order": "ferromagnetic", "kind_of_order_is_decided_in_this_method": false}, "notes_on_the_results": {"notes": ["There are imaginary modes at 6 of the 6 wavevectors that were calculated. The lowest calculated mode is 531i cm⁻¹ at q = (1, 0, 1/2). It has 96% of its kinetic energy on F. F moves furthest. So the crystal, as calculated, would distort at 0 K.", "The optical frequencies at Γ are without the shift of the longitudinal modes, which takes none above the highest.", "The sums over the modes don't count as values, since they need every mode to be real. With every imaginary mode, which is 4.8% of all, taken as a real one of the same size, the sums over the zone give a mean frequency of 230 cm⁻¹, a zero-point energy of 42.8 meV per atom, and at 298 K an entropy of 31.8 and a heat capacity of 21.8 J/(K·mol of atoms). The lowest gap in the spectrum runs from 272 to 283 cm⁻¹.", "In a magnet with a gap, an imaginary mode of over half the spectrum's highest frequency may mean that the electrons' calculated state is itself unstable, or nearly so, to another order of charges or orbitals. Its size may then be far off, and it needn't show that the real crystal distorts.", "The forces are those of its calculated ferromagnetic order at 0 K.", "The remaining notes are on the crystal's structure and ground state.", "The lowest calculated mixture of competing phases rests on the fitted energy of W, with which that metal's compounds are usually off by 0.1 eV for each of its atoms, and seldom by over 0.3. Alloys and other metal-rich compounds of W are left out in r²SCAN+U+rVV10, and one of them might lower the mixture.", "The magnetic order is undecided, since the lowest states are too close to rank with confidence.", "The gap depends on the order: in r²SCAN+U+rVV10 and on the same k-points, another state, with opposed spins and no net moment, has a gap that is 0.09 eV wider.", "The gap in r²SCAN+U+rVV10 may be too narrow, but a U on Mo or W can also open a gap in a crystal that is really a metal."]}, "run_times": {"this_property": ["Our DFT code, r²SCAN+U+rVV10 single point, 92 runs (spin-polarised): from 11 s (11 atoms, 144 k-points) to 91 s (22 atoms, 72 k-points) on 16 vCPUs (AMD EPYC), summing to 87 min.", "Our DFT code, PBEsol+U single point, 4 runs (11 atoms, spin-polarised): from 7 s (30 k-points, light settings) to 11 s (60 k-points) on 4 vCPUs (AMD EPYC), summing to 35 s.", "Our DFT code, PBEsol+U search for the lowest filling of the orbitals, 2 runs (11 atoms, 12 k-points, spin-polarised, light settings): 4 to 19 s each on 4 vCPUs (AMD EPYC).", "Our DFT code, PBEsol+U relaxation, 3 runs (11 atoms, spin-polarised): from 8 s (60 k-points, 2 steps) to 15 s (224 k-points, 2 steps) on 16 vCPUs (AMD EPYC), summing to 38 s.", "Our DFT code, PBEsol+U single point with band energies, 2 runs (11 atoms, 224 k-points, spin-polarised): 11 s (bands at 21 k-points) and 15 s (bands at 91 k-points) on 16 vCPUs (AMD EPYC).", "Our DFT code, PBEsol+U DFPT permittivity and Born charges with their ground state (11 atoms, 60 k-points, further k-points of its own for the field's response, spin-polarised): 49 s on 16 vCPUs (AMD EPYC).", "phonopy, phonon spectrum and thermal properties from given force constants (11 atoms): 6 s on 4 vCPUs (Intel Xeon).", "phonopy, phonon density of states from given force constants (11 atoms): 3 s on 4 vCPUs (Intel Xeon).", "phonopy, phonon dispersion from given force constants (11 atoms): 1 s on 4 vCPUs (AMD EPYC).", "Together these used 24 vCPU-hours."]}}